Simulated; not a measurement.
{"formula": "CsRbPbF6", "space_group": "P312", "property": "band gap", "method": {"name": "HSE06, without phonons or spin–orbit coupling, but for the values that name the coupling", "program": "dft"}, "notes": ["HSE06's band edges were sought on its k-mesh, at points where the ground state's bands lie at or near their edges, and where its own levels pointed to a narrower gap. So a place that symmetry doesn't fix is usually taken from those bands, and is only rough.", "The change that spin–orbit coupling makes to the gap is from HSE06 made self-consistent with it.", "Coordinates of k are in the reciprocal axes of the conventional cell."], "values": {"band_gap_eV": 5.84, "gap_type": "indirect, but nearly direct", "valence_top_at": "near k = (0, 0, 0.12)", "conduction_bottom_at": "Γ", "least_direct_gap_eV": 5.86, "least_direct_gap_at": "near k = (0, 0, 0.03)", "band_gap_with_spin_orbit_eV": 5.81, "least_direct_gap_with_spin_orbit_eV": 5.84}, "structure": {"cell": {"a": 6.724, "c": 5.626}, "sites": [["Cs", "1a", 0, 0, 0], ["Rb", "1d", "1/3", "2/3", 0.5], ["Pb", "1f", "2/3", "1/3", 0.5], ["F", "6l", 0.4098, 0.0753, 0.7053]], "relaxed_in": "r²SCAN", "starting_structure": "a calculated one from the Alexandria database"}, "ground_state": {"method": "r²SCAN", "program": "dft", "energy_above_hull_meV_per_atom": 53, "band_gap_eV": 4.62, "band_gap_with_spin_orbit_eV": 4.61, "magnetic_order": "none"}, "notes_on_the_results": {"notes": ["At their nearest, the two edges' k-points lie 0.13 Å⁻¹ apart."], "on_the_method": {"known_error": "In our tests on ten ionic halides to which it gave 4 to 6 eV, HSE06 was 1.1 to 2.6 eV narrower than the measured band gap."}}, "run_times": {"this_property": ["HSE06 single point with band energies, 2 runs (9 atoms): 12 s (3×3×3 k-mesh, bands at 2 k-points) and 29 s (36 k-points, bands at 5 k-points) on 16 vCPUs (Intel Xeon).", "HSE06+SOC single point with band energies (9 atoms, 3×3×3 k-mesh, bands at 2 k-points): 54 s on 16 vCPUs (AMD EPYC).", "Together these used 25 vCPU-minutes."]}}